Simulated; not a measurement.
{"formula": "HfCu5Zn7", "space_group": "Imm2", "property": "orbital make-up of the electronic states", "method": {"name": "r²SCAN, with Löwdin's projections of the states", "program": "our DFT code", "known_error": "In our tests on 61 crystals, our DFT code and VASP agreed within 0.05 eV on a centre and 1 point on a share nine times in ten, but another choice of orbitals often changes a share by 10 to 60% of itself, and typically moves a centre by 0.1 eV, or by 0.3 for an early metal's d and 0.7 for a metal's p."}, "notes": ["Our DFT code projects the states on free atoms' orbitals, made orthogonal by Löwdin's method, and our own script averages over energy, so counts and shares are approximate.", "A shell's centre is the mean energy of the middle 80% of its filled states, over all its element's atoms, and its marks are the means around their 10% and 90% points. Its count includes its share of the bonds, so a formally empty shell has one too.", "In our tests against measurement (in arXiv:1505.05245 and arXiv:2007.11150), r²SCAN put the d states of Zn and Cd 1.6 to 3.2 eV too high.", "Energies are from the Fermi level, and states are counted down to −12 eV, or −17 for Hf 5d and Zn 3d. A shell may have gaps between its marks, so its centre is a mean and needn't be a level. Weight in a distant band can pull a mark far out, and the centre too.", "Densities of states are of both spins, and are converged to about 5%, except beside narrow peaks and in dips. Those at the Fermi level are averaged over about 0.1 eV, so beside a steep edge they take in its tail.", "These states are calculated without spin–orbit coupling, which would split Hf 5d."], "caution": "Some of these results are doubtful; see the notes after them.", "values": {"filled_shells": {"Hf 5d": {"electrons_per_atom": 3.7, "centre_eV": -2.12, "lower_mark_eV": -6.3, "upper_mark_eV": -0.2}, "Cu 3d": {"electrons_per_atom": 9.8, "centre_eV": -3.35, "lower_mark_eV": -4.6, "upper_mark_eV": -2.3}, "Zn 3d": {"electrons_per_atom": 10.0, "centre_eV": -7.55, "lower_mark_eV": -8.1, "upper_mark_eV": -7.0}}, "states_at_the_fermi_level_per_eV_per_atom": 0.42, "mean_states_per_eV_per_atom_in_ranges_from_the_fermi_level": {"−1.5 to 0 eV": 0.41, "−0.3 to 0 eV": 0.4, "0 to 0.3 eV": 0.35, "0 to 1.5 eV": 0.28}, "shares_at_the_fermi_level_percent": {"Hf 5d": 33, "Cu 3d": 11, "Zn 3d": 1, "the rest": 54}, "states_at_the_fermi_level_per_eV_per_atom_of_its_element": {"Hf 5d": 1.77, "Cu 3d": 0.12, "Zn 3d": 0.011}}, "structure": {"cell": {"a": 4.853, "b": 8.525, "c": 8.47}, "sites": [["Hf", "2a", 0, 0, 0], ["Cu", "2b", 0, 0.5, 0.2926], ["Cu", "8e", 0.2489, 0.2495, 0.7589], ["Zn", "2a", 0, 0, 0.3493], ["Zn", "2a", 0, 0, 0.6606], ["Zn", "2b", 0, 0.5, 0.7219], ["Zn", "4d", 0, 0.2935, 0.5062], ["Zn", "4d", 0, 0.3469, 0.0122]], "relaxed_in": "r²SCAN", "starting_structure": "a calculated one from the Alexandria database"}, "ground_state": {"method": "r²SCAN", "program": "our DFT code", "energy_above_hull_meV_per_atom": 20, "magnetic_order": "none"}, "notes_on_the_results": {"notes": ["Within 1.5 eV of the Fermi level the density of states, per eV and atom and averaged over about 0.1 eV, is highest (0.45) at −0.80 eV. Within 1.5 eV of the Fermi level it is lowest (0.20) at +0.95 eV.", "The rest of the states lies in shells that aren't named, such as most elements' outer s, or in no orbital, as between the atoms. At the Fermi level it is so large that the named shells are a poor description. Most metals' empty p shells aren't projected on, so their neighbours' counts and shares take in part of that weight."]}, "run_times": {"this_property": ["Our DFT code, r²SCAN single point with density of states (13 atoms, 9×9×9 k-mesh, 16×16×16 k-mesh for the density of states): 3.6 min on 16 vCPUs (Intel Xeon)."]}}